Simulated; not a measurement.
{"material": "amorphous Y₀.₇Ba₀.₃O₁.₃₅ on GaN", "family": "amorphous insulators on GaN and silicon carbide", "design": {"channel": "GaN", "host": "Y", "guest": "Ba", "share": 0.3, "nitrogen": 0}, "what": "one periodic stack of amorphous Y₀.₇Ba₀.₃O₁.₃₅ and GaN(0001), with two interfaces", "formula": "Ba13Ga120Y30H18N120O67", "method": "Quenched from the melt with the learned potential PET-MAD, and partly relaxed in r²SCAN with the channel's inner planes held. The barriers use this stack's line-up, HSE06 edges for the channel, and dielectric-dependent PBE0 edges for the vibrating glass. The channel is two mirrored halves, whose backs are capped with hydrogen and face each other across a gap.", "check_against_measurements": {"summary": "Barriers for holes were compared with 18 photoemission values from three groups, mostly of simple oxides on GaN. A change of insulator within one group's values was 0.63 eV off, against 1.03 eV for predicting no change, but among the metal oxides alone it was hardly better than predicting no change. Barriers for electrons failed the same check (1.6 eV off, no better than no change), and oxynitrides, the interface's own dipole and the other properties are unchecked.", "properties": {"barrier for holes": {"bar": "missed, with an error in a change of 0.63 eV, where 0.5 was allowed and predicting no change gives 1.03", "least_change_taken_as_resolved": "0.65 eV"}}, "failed": {"barrier for electrons": "an error in a change of 1.63 eV, against a bar of 0.50 and 1.60 for predicting no change"}}, "known_limit": "Against 12 measured cases on GaN and SiC, ten of this method's conduction edges were within about 0.8 eV, as often high as low. MgO's was about 3 eV too low, and that of an oxide of Al and Ti 1.5 eV too high. So a change in the barrier for electrons between insulators was no better than predicting none.", "caveats": ["By our own rule, a cell is partly crystallised if its cations' strongest Bragg peak is over half a perfect crystal's. Glassy ones have 0.15 to 0.4 of it, and some lie between.", "The hybrid's gaps of these glasses can miss those of real films by about 2 eV either way. Silica's is 9.9 eV against a measured 8.9 (Afanas'ev and Stesmans, 2000), and MgO's barriers on GaN are 2.3 eV for holes and 0.1 for electrons, against a measured 1.2 and 2.8 (Supardan and colleagues, 2019)."], "quench_ps": 13.8, "partly_crystallised": false, "strongest_bragg_peak_of_the_cations": 0.285, "barriers_ev": {"electrons": 1.445, "holes": 0.556}, "r2scan_gap_at_one_k_point_ev": 1.535, "largest_force_left_ev_angstrom": 0.04, "structure_from_learned_potential": {"lattice_angstrom": [[9.567, 5.524, 0.0], [-9.567, 5.524, 0.0], [0.0, 0.0, 49.638]], "sites_fractional": [["Ga", 0.9977, 0.4972, 0.566], ["Ga", 0.1678, 0.8319, 0.5657], ["Ga", 0.9999, 0.9991, 0.5657], ["Ga", 0.1678, 0.3318, 0.5649], ["Ga", 0.3368, 0.6747, 0.5667], ["Ga", 0.333, 0.1635, 0.5635], ["Ga", 0.501, 0.4991, 0.5561], ["Ga", 0.6614, 0.8336, 0.5684], ["Ga", 0.4999, 0.0051, 0.5668], ["Ga", 0.6674, 0.3332, 0.5638], ["Ga", 0.8346, 0.6695, 0.5663], ["Ga", 0.8286, 0.1604, 0.5679], ["N", 0.1657, 0.6623, 0.5528], ["N", 0.3324, 0.9971, 0.5517], ["N", 0.1656, 0.1655, 0.5519], ["N", 0.334, 0.5034, 0.5529], ["N", 0.501, 0.8378, 0.5529], ["N", 0.4999, 0.332, 0.5505], ["N", 0.6672, 0.6698, 0.5529], ["N", 0.8307, 0.9958, 0.5535], ["N", 0.669, 0.1671, 0.5524], ["N", 0.8349, 0.5031, 0.5525], ["N", 0.0005, 0.8333, 0.5525], ["N", 0.9978, 0.3295, 0.5536], ["Ga", 0.1663, 0.6661, 0.5134], ["Ga", 0.3334, 0.9986, 0.5129], ["Ga", 0.1659, 0.1659, 0.5128], ["Ga", 0.3307, 0.5008, 0.5122], ["Ga", 0.5006, 0.8344, 0.5137], ["Ga", 0.5001, 0.3309, 0.5112], ["Ga", 0.6701, 0.6707, 0.5125], ["Ga", 0.833, 0.9998, 0.5139], ["Ga", 0.6672, 0.1656, 0.5133], ["Ga", 0.8343, 0.501, 0.5131], ["Ga", 0.0008, 0.8338, 0.5133], ["Ga", 0.9984, 0.3323, 0.5137], ["N", 0.0, 0.5, 0.5], ["N", 0.1667, 0.8333, 0.5], ["N", 0.0, 0.0, 0.5], ["N", 0.1667, 0.3333, 0.5], ["N", 0.3333, 0.6667, 0.5], ["N", 0.3333, 0.1667, 0.5], ["N", 0.5, 0.5, 0.5], ["N", 0.6667, 0.8333, 0.5], ["N", 0.5, 0.0, 0.5], ["N", 0.6667, 0.3333, 0.5], ["N", 0.8333, 0.6667, 0.5], ["N", 0.8333, 0.1667, 0.5], ["Ga", 0.0, 0.5, 0.4606], ["Ga", 0.1667, 0.8333, 0.4606], ["Ga", 0.0, 0.0, 0.4606], ["Ga", 0.1667, 0.3333, 0.4606], ["Ga", 0.3333, 0.6667, 0.4606], ["Ga", 0.3333, 0.1667, 0.4606], ["Ga", 0.5, 0.5, 0.4606], ["Ga", 0.6667, 0.8333, 0.4606], ["Ga", 0.5, 0.0, 0.4606], ["Ga", 0.6667, 0.3333, 0.4606], ["Ga", 0.8333, 0.6667, 0.4606], ["Ga", 0.8333, 0.1667, 0.4606], ["N", 0.1667, 0.6667, 0.4477], ["N", 0.3333, 1.0, 0.4477], ["N", 0.1667, 0.1667, 0.4477], ["N", 0.3333, 0.5, 0.4477], ["N", 0.5, 0.8333, 0.4477], ["N", 0.5, 0.3333, 0.4477], ["N", 0.6667, 0.6667, 0.4477], ["N", 0.8333, 1.0, 0.4477], ["N", 0.6667, 0.1667, 0.4477], ["N", 0.8333, 0.5, 0.4477], ["N", 0.0, 0.8333, 0.4477], ["N", 1.0, 0.3333, 0.4477], ["Ga", 0.1667, 0.6667, 0.4083], ["Ga", 0.3333, 1.0, 0.4083], ["Ga", 0.1667, 0.1667, 0.4083], ["Ga", 0.3333, 0.5, 0.4083], ["Ga", 0.5, 0.8333, 0.4083], ["Ga", 0.5, 0.3333, 0.4083], ["Ga", 0.6667, 0.6667, 0.4083], ["Ga", 0.8333, 1.0, 0.4083], ["Ga", 0.6667, 0.1667, 0.4083], ["Ga", 0.8333, 0.5, 0.4083], ["Ga", 0.0, 0.8333, 0.4083], ["Ga", 1.0, 0.3333, 0.4083], ["N", 0.0, 0.5, 0.3954], ["N", 0.1667, 0.8333, 0.3954], ["N", 0.0, 0.0, 0.3954], ["N", 0.1667, 0.3333, 0.3954], ["N", 0.3333, 0.6667, 0.3954], ["N", 0.3333, 0.1667, 0.3954], ["N", 0.5, 0.5, 0.3954], ["N", 0.6667, 0.8333, 0.3954], ["N", 0.5, 0.0, 0.3954], ["N", 0.6667, 0.3333, 0.3954], ["N", 0.8333, 0.6667, 0.3954], ["N", 0.8333, 0.1667, 0.3954], ["Ga", 0.0, 0.5, 0.356], ["Ga", 0.1667, 0.8333, 0.356], ["Ga", 0.0, 0.0, 0.356], ["Ga", 0.1667, 0.3333, 0.356], ["Ga", 0.3333, 0.6667, 0.356], ["Ga", 0.3333, 0.1667, 0.356], ["Ga", 0.5, 0.5, 0.356], ["Ga", 0.6667, 0.8333, 0.356], ["Ga", 0.5, 0.0, 0.356], ["Ga", 0.6667, 0.3333, 0.356], ["Ga", 0.8333, 0.6667, 0.356], ["Ga", 0.8333, 0.1667, 0.356], ["N", 0.1667, 0.6667, 0.3431], ["N", 0.3333, 1.0, 0.3431], ["N", 0.1667, 0.1667, 0.3431], ["N", 0.3333, 0.5, 0.3431], ["N", 0.5, 0.8333, 0.3431], ["N", 0.5, 0.3333, 0.3431], ["N", 0.6667, 0.6667, 0.3431], ["N", 0.8333, 1.0, 0.3431], ["N", 0.6667, 0.1667, 0.3431], ["N", 0.8333, 0.5, 0.3431], ["N", 0.0, 0.8333, 0.3431], ["N", 1.0, 0.3333, 0.3431], ["H", 0.3333, 1.0, 0.3225], ["H", 0.1667, 0.1667, 0.3225], ["H", 0.3333, 0.5, 0.3225], ["H", 0.5, 0.8333, 0.3225], ["H", 0.6667, 0.6667, 0.3225], ["H", 0.6667, 0.1667, 0.3225], ["H", 0.8333, 0.5, 0.3225], ["H", 0.0, 0.8333, 0.3225], ["H", 1.0, 0.3333, 0.3225], ["Ga", 0.0013, 0.5006, 0.0086], ["Ga", 0.1686, 0.8386, 0.9973], ["Ga", 0.001, 0.0067, 0.9977], ["Ga", 0.1757, 0.3395, 0.9996], ["Ga", 0.3349, 0.6694, 0.9987], ["Ga", 0.3362, 0.1697, 0.0085], ["Ga", 0.5002, 0.5047, 0.9996], ["Ga", 0.669, 0.834, 0.9979], ["Ga", 0.5049, 0.0039, 0.9992], ["Ga", 0.6647, 0.3317, 0.9997], ["Ga", 0.8331, 0.6678, 0.9986], ["Ga", 0.8333, 0.1713, 0.0005], ["N", 0.1676, 0.6719, 0.0125], ["N", 0.335, 0.0006, 0.0129], ["N", 0.1675, 0.1688, 0.0132], ["N", 0.3352, 0.5055, 0.0134], ["N", 0.5015, 0.8352, 0.012], ["N", 0.502, 0.338, 0.0139], ["N", 0.6686, 0.6673, 0.0129], ["N", 0.8358, 0.0051, 0.0123], ["N", 0.6674, 0.1692, 0.0137], ["N", 0.8326, 0.5, 0.013], ["N", 0.0017, 0.838, 0.0111], ["N", 0.0058, 0.335, 0.0137], ["Ga", 0.1698, 0.6699, 0.0528], ["Ga", 0.3338, 0.9977, 0.0529], ["Ga", 0.1641, 0.1663, 0.0531], ["Ga", 0.334, 0.5011, 0.0522], ["Ga", 0.5012, 0.8335, 0.0515], ["Ga", 0.5024, 0.3365, 0.0534], ["Ga", 0.667, 0.6674, 0.0518], ["Ga", 0.8331, 0.9996, 0.0516], ["Ga", 0.6665, 0.1666, 0.0524], ["Ga", 0.831, 0.5004, 0.053], ["Ga", 0.0002, 0.8342, 0.051], ["Ga", 0.0005, 0.3311, 0.0533], ["N", 0.0, 0.5, 0.0652], ["N", 0.1667, 0.8333, 0.0652], ["N", 0.0, 0.0, 0.0652], ["N", 0.1667, 0.3333, 0.0652], ["N", 0.3333, 0.6667, 0.0652], ["N", 0.3333, 0.1667, 0.0652], ["N", 0.5, 0.5, 0.0652], ["N", 0.6667, 0.8333, 0.0652], ["N", 0.5, 0.0, 0.0652], ["N", 0.6667, 0.3333, 0.0652], ["N", 0.8333, 0.6667, 0.0652], ["N", 0.8333, 0.1667, 0.0652], ["Ga", 0.0, 0.5, 0.1046], ["Ga", 0.1667, 0.8333, 0.1046], ["Ga", 0.0, 0.0, 0.1046], ["Ga", 0.1667, 0.3333, 0.1046], ["Ga", 0.3333, 0.6667, 0.1046], ["Ga", 0.3333, 0.1667, 0.1046], ["Ga", 0.5, 0.5, 0.1046], ["Ga", 0.6667, 0.8333, 0.1046], ["Ga", 0.5, 0.0, 0.1046], ["Ga", 0.6667, 0.3333, 0.1046], ["Ga", 0.8333, 0.6667, 0.1046], ["Ga", 0.8333, 0.1667, 0.1046], ["N", 0.1667, 0.6667, 0.1175], ["N", 0.3333, 1.0, 0.1175], ["N", 0.1667, 0.1667, 0.1175], ["N", 0.3333, 0.5, 0.1175], ["N", 0.5, 0.8333, 0.1175], ["N", 0.5, 0.3333, 0.1175], ["N", 0.6667, 0.6667, 0.1175], ["N", 0.8333, 1.0, 0.1175], ["N", 0.6667, 0.1667, 0.1175], ["N", 0.8333, 0.5, 0.1175], ["N", 0.0, 0.8333, 0.1175], ["N", 1.0, 0.3333, 0.1175], ["Ga", 0.1667, 0.6667, 0.157], ["Ga", 0.3333, 1.0, 0.157], ["Ga", 0.1667, 0.1667, 0.157], ["Ga", 0.3333, 0.5, 0.157], ["Ga", 0.5, 0.8333, 0.157], ["Ga", 0.5, 0.3333, 0.157], ["Ga", 0.6667, 0.6667, 0.157], ["Ga", 0.8333, 1.0, 0.157], ["Ga", 0.6667, 0.1667, 0.157], ["Ga", 0.8333, 0.5, 0.157], ["Ga", 0.0, 0.8333, 0.157], ["Ga", 1.0, 0.3333, 0.157], ["N", 0.0, 0.5, 0.1699], ["N", 0.1667, 0.8333, 0.1699], ["N", 0.0, 0.0, 0.1699], ["N", 0.1667, 0.3333, 0.1699], ["N", 0.3333, 0.6667, 0.1699], ["N", 0.3333, 0.1667, 0.1699], ["N", 0.5, 0.5, 0.1699], ["N", 0.6667, 0.8333, 0.1699], ["N", 0.5, 0.0, 0.1699], ["N", 0.6667, 0.3333, 0.1699], ["N", 0.8333, 0.6667, 0.1699], ["N", 0.8333, 0.1667, 0.1699], ["Ga", 0.0, 0.5, 0.2093], ["Ga", 0.1667, 0.8333, 0.2093], ["Ga", 0.0, 0.0, 0.2093], ["Ga", 0.1667, 0.3333, 0.2093], ["Ga", 0.3333, 0.6667, 0.2093], ["Ga", 0.3333, 0.1667, 0.2093], ["Ga", 0.5, 0.5, 0.2093], ["Ga", 0.6667, 0.8333, 0.2093], ["Ga", 0.5, 0.0, 0.2093], ["Ga", 0.6667, 0.3333, 0.2093], ["Ga", 0.8333, 0.6667, 0.2093], ["Ga", 0.8333, 0.1667, 0.2093], ["N", 0.1667, 0.6667, 0.2222], ["N", 0.3333, 1.0, 0.2222], ["N", 0.1667, 0.1667, 0.2222], ["N", 0.3333, 0.5, 0.2222], ["N", 0.5, 0.8333, 0.2222], ["N", 0.5, 0.3333, 0.2222], ["N", 0.6667, 0.6667, 0.2222], ["N", 0.8333, 1.0, 0.2222], ["N", 0.6667, 0.1667, 0.2222], ["N", 0.8333, 0.5, 0.2222], ["N", 0.0, 0.8333, 0.2222], ["N", 1.0, 0.3333, 0.2222], ["H", 0.3333, 1.0, 0.2427], ["H", 0.1667, 0.1667, 0.2427], ["H", 0.3333, 0.5, 0.2427], ["H", 0.5, 0.8333, 0.2427], ["H", 0.6667, 0.6667, 0.2427], ["H", 0.6667, 0.1667, 0.2427], ["H", 0.8333, 0.5, 0.2427], ["H", 0.0, 0.8333, 0.2427], ["H", 1.0, 0.3333, 0.2427], ["O", 0.6697, 0.2268, 0.7352], ["Y", 0.0589, 0.8044, 0.8756], ["O", 0.5058, 0.0314, 0.603], ["Y", 0.8113, 0.501, 0.6256], ["O", 0.2853, 0.6039, 0.749], ["Y", 0.8226, 0.9637, 0.6307], ["O", 0.0567, 0.1749, 0.7244], ["O", 0.9939, 0.65, 0.6507], ["O", 0.6877, 0.3558, 0.9091], ["O", 0.8743, 0.2209, 0.8474], ["O", 0.2228, 0.0547, 0.7679], ["O", 0.3704, 0.9206, 0.7243], ["Y", 0.9345, 0.0524, 0.8824], ["O", 0.0451, 0.9621, 0.9041], ["O", 0.3474, 0.1745, 0.5995], ["O", 0.7757, 0.6589, 0.9075], ["Y", 0.7187, 0.8592, 0.8251], ["Y", 0.5103, 0.2043, 0.6291], ["O", 0.4941, 0.061, 0.7843], ["O", 0.0116, 0.1504, 0.6531], ["O", 0.1836, 0.0025, 0.654], ["Y", 0.1178, 0.0939, 0.6916], ["O", 0.211, 0.8025, 0.9048], ["O", 0.8231, 0.4998, 0.778], ["O", 0.4733, 0.5681, 0.6802], ["Y", 0.4991, 0.8934, 0.6334], ["O", 0.8464, 0.2184, 0.9646], ["O", 0.8468, 0.0516, 0.7975], ["Ba", 0.3168, 0.0718, 0.8142], ["O", 0.9838, 0.48, 0.6043], ["O", 0.0652, 0.8908, 0.7086], ["O", 0.3888, 0.3086, 0.6488], ["O", 0.8311, 0.1426, 0.6052], ["Y", 0.0327, 0.4049, 0.876], ["Ba", 0.4376, 0.5425, 0.6278], ["Y", 0.3228, 0.9637, 0.6842], ["O", 0.5105, 0.0212, 0.9627], ["O", 0.3157, 0.6646, 0.962], ["Y", 0.3465, 0.7819, 0.8693], ["O", 0.662, 0.912, 0.661], ["Ba", 0.7393, 0.2272, 0.7941], ["Y", 0.2006, 0.1722, 0.6267], ["O", 0.0082, 0.9984, 0.6034], ["O", 0.1684, 0.4783, 0.6496], ["O", 0.9513, 0.5684, 0.8762], ["O", 0.1857, 0.3369, 0.9631], ["Y", 0.6737, 0.186, 0.9352], ["O", 0.2271, 0.8675, 0.849], ["Y", 0.7483, 0.4468, 0.738], ["Y", 0.7263, 0.4827, 0.8735], ["Y", 0.9316, 0.6894, 0.6903], ["O", 0.4833, 0.4922, 0.9634], ["O", 0.1898, 0.8497, 0.9607], ["Y", 0.3904, 0.8504, 0.9345], ["Y", 0.0209, 0.169, 0.8248], ["O", 0.4816, 0.4865, 0.9063], ["O", 0.9355, 0.9564, 0.8447], ["Ba", 0.2644, 0.3401, 0.7582], ["O", 0.3476, 0.1778, 0.703], ["O", 0.4252, 0.7133, 0.9072], ["O", 0.1143, 0.2523, 0.8696], ["O", 0.1839, 0.3353, 0.602], ["Ba", 0.2439, 0.5721, 0.6972], ["O", 0.6455, 0.3278, 0.9636], ["O", 0.8488, 0.1984, 0.9039], ["O", 0.2337, 0.2819, 0.811], ["O", 0.5808, 0.8976, 0.8543], ["Y", 0.0127, 0.3146, 0.6258], ["O", 0.161, 0.8115, 0.6022], ["Ba", 0.0249, 0.6056, 0.9352], ["Y", 0.8552, 0.8416, 0.9382], ["O", 0.3507, 0.6907, 0.6038], ["Ba", 0.5171, 0.8339, 0.7581], ["Ba", 0.7387, 0.1181, 0.6981], ["O", 0.113, 0.4318, 0.9184], ["Y", 0.9992, 0.2248, 0.9391], ["O", 0.8297, 0.6765, 0.6034], ["Ba", 0.6226, 0.5071, 0.7982], ["Y", 0.6737, 0.7581, 0.6887], ["Y", 0.6132, 0.7127, 0.8902], ["Ba", 0.2528, 0.0674, 0.9333], ["O", 0.5139, 0.0679, 0.6609], ["O", 0.6306, 0.2876, 0.8485], ["O", 0.7094, 0.8938, 0.7221], ["Y", 0.4262, 0.1243, 0.746], ["O", 0.5173, 0.3664, 0.753], ["O", 0.6673, 0.3883, 0.6576], ["O", 0.6601, 0.345, 0.6], ["O", 0.6433, 0.8253, 0.6053], ["O", 0.2359, 0.5642, 0.859], ["Y", 0.6399, 0.487, 0.9372], ["Ba", 0.9381, 0.9595, 0.7535], ["Y", 0.3359, 0.5152, 0.9347], ["O", 0.5181, 0.0335, 0.9055], ["O", 0.3137, 0.7829, 0.661], ["Y", 0.173, 0.653, 0.6288], ["O", 0.6389, 0.7341, 0.7913], ["O", 0.6546, 0.6346, 0.8516], ["Y", 0.5124, 0.3896, 0.6858], ["O", 0.7167, 0.5851, 0.7059], ["O", 0.6901, 0.8314, 0.9622], ["O", 0.8565, 0.8152, 0.6602], ["O", 0.7641, 0.9089, 0.9069], ["Ba", 0.3549, 0.4244, 0.8538], ["Y", 0.0206, 0.837, 0.6282], ["Y", 0.6667, 0.1312, 0.87], ["O", 0.8356, 0.6515, 0.9619], ["O", 0.0177, 0.035, 0.9604], ["O", 0.9701, 0.5654, 0.7188], ["Ba", 0.1369, 0.7173, 0.7543]]}, "structure_after_r2scan": {"lattice_angstrom": [[9.567, 5.524, 0.0], [-9.567, 5.524, 0.0], [0.0, 0.0, 49.638]], "sites_fractional": [["Ga", 0.9967, 0.4939, 0.5662], ["Ga", 0.1667, 0.829, 0.5657], ["Ga", 0.9989, 0.996, 0.5659], ["Ga", 0.1655, 0.3281, 0.5654], ["Ga", 0.336, 0.672, 0.5667], ["Ga", 0.3315, 0.1613, 0.5638], ["Ga", 0.5004, 0.4969, 0.5569], ["Ga", 0.6606, 0.8316, 0.568], ["Ga", 0.499, 0.0028, 0.5666], ["Ga", 0.6665, 0.3307, 0.5639], ["Ga", 0.8339, 0.6666, 0.5661], ["Ga", 0.8283, 0.1579, 0.568], ["N", 0.1648, 0.6597, 0.5528], ["N", 0.3313, 0.9953, 0.5518], ["N", 0.1644, 0.1631, 0.552], ["N", 0.3326, 0.5, 0.5531], ["N", 0.4998, 0.8357, 0.5527], ["N", 0.4989, 0.3297, 0.5506], ["N", 0.6665, 0.6675, 0.5528], ["N", 0.8305, 0.9938, 0.5534], ["N", 0.6686, 0.1651, 0.5525], ["N", 0.8342, 0.5003, 0.5524], ["N", 1.0, 0.8311, 0.5525], ["N", 0.9971, 0.3271, 0.5535], ["Ga", 0.1661, 0.6657, 0.5136], ["Ga", 0.3332, 0.9984, 0.5131], ["Ga", 0.1657, 0.1656, 0.513], ["Ga", 0.3306, 0.5004, 0.5126], ["Ga", 0.5004, 0.8344, 0.5137], ["Ga", 0.5, 0.3308, 0.5115], ["Ga", 0.6697, 0.6702, 0.5127], ["Ga", 0.833, 0.9996, 0.514], ["Ga", 0.6673, 0.1654, 0.5134], ["Ga", 0.8344, 0.5007, 0.5133], ["Ga", 0.0007, 0.8337, 0.5134], ["Ga", 0.9984, 0.332, 0.5139], ["N", 0.0, 0.5, 0.5], ["N", 0.1667, 0.8333, 0.5], ["N", 0.0, 0.0, 0.5], ["N", 0.1667, 0.3333, 0.5], ["N", 0.3333, 0.6667, 0.5], ["N", 0.3333, 0.1667, 0.5], ["N", 0.5, 0.5, 0.5], ["N", 0.6667, 0.8333, 0.5], ["N", 0.5, 0.0, 0.5], ["N", 0.6667, 0.3333, 0.5], ["N", 0.8333, 0.6667, 0.5], ["N", 0.8333, 0.1667, 0.5], ["Ga", 0.0, 0.5, 0.4606], ["Ga", 0.1667, 0.8333, 0.4606], ["Ga", 0.0, 0.0, 0.4606], ["Ga", 0.1667, 0.3333, 0.4606], ["Ga", 0.3333, 0.6667, 0.4606], ["Ga", 0.3333, 0.1667, 0.4606], ["Ga", 0.5, 0.5, 0.4606], ["Ga", 0.6667, 0.8333, 0.4606], ["Ga", 0.5, 0.0, 0.4606], ["Ga", 0.6667, 0.3333, 0.4606], ["Ga", 0.8333, 0.6667, 0.4606], ["Ga", 0.8333, 0.1667, 0.4606], ["N", 0.1667, 0.6667, 0.4477], ["N", 0.3333, 1.0, 0.4477], ["N", 0.1667, 0.1667, 0.4477], ["N", 0.3333, 0.5, 0.4477], ["N", 0.5, 0.8333, 0.4477], ["N", 0.5, 0.3333, 0.4477], ["N", 0.6667, 0.6667, 0.4477], ["N", 0.8333, 1.0, 0.4477], ["N", 0.6667, 0.1667, 0.4477], ["N", 0.8333, 0.5, 0.4477], ["N", 0.0, 0.8333, 0.4477], ["N", 1.0, 0.3333, 0.4477], ["Ga", 0.1667, 0.6667, 0.4083], ["Ga", 0.3333, 1.0, 0.4083], ["Ga", 0.1667, 0.1667, 0.4083], ["Ga", 0.3333, 0.5, 0.4083], ["Ga", 0.5, 0.8333, 0.4083], ["Ga", 0.5, 0.3333, 0.4083], ["Ga", 0.6667, 0.6667, 0.4083], ["Ga", 0.8333, 1.0, 0.4083], ["Ga", 0.6667, 0.1667, 0.4083], ["Ga", 0.8333, 0.5, 0.4083], ["Ga", 0.0, 0.8333, 0.4083], ["Ga", 1.0, 0.3333, 0.4083], ["N", 0.0, 0.5, 0.3954], ["N", 0.1667, 0.8333, 0.3954], ["N", 0.0, 0.0, 0.3954], ["N", 0.1667, 0.3333, 0.3954], ["N", 0.3333, 0.6667, 0.3954], ["N", 0.3333, 0.1667, 0.3954], ["N", 0.5, 0.5, 0.3954], ["N", 0.6667, 0.8333, 0.3954], ["N", 0.5, 0.0, 0.3954], ["N", 0.6667, 0.3333, 0.3954], ["N", 0.8333, 0.6667, 0.3954], ["N", 0.8333, 0.1667, 0.3954], ["Ga", 0.0, 0.5, 0.356], ["Ga", 0.1667, 0.8333, 0.356], ["Ga", 0.0, 0.0, 0.356], ["Ga", 0.1667, 0.3333, 0.356], ["Ga", 0.3333, 0.6667, 0.356], ["Ga", 0.3333, 0.1667, 0.356], ["Ga", 0.5, 0.5, 0.356], ["Ga", 0.6667, 0.8333, 0.356], ["Ga", 0.5, 0.0, 0.356], ["Ga", 0.6667, 0.3333, 0.356], ["Ga", 0.8333, 0.6667, 0.356], ["Ga", 0.8333, 0.1667, 0.356], ["N", 0.1667, 0.6667, 0.3431], ["N", 0.3333, 1.0, 0.3431], ["N", 0.1667, 0.1667, 0.3431], ["N", 0.3333, 0.5, 0.3431], ["N", 0.5, 0.8333, 0.3431], ["N", 0.5, 0.3333, 0.3431], ["N", 0.6667, 0.6667, 0.3431], ["N", 0.8333, 1.0, 0.3431], ["N", 0.6667, 0.1667, 0.3431], ["N", 0.8333, 0.5, 0.3431], ["N", 0.0, 0.8333, 0.3431], ["N", 1.0, 0.3333, 0.3431], ["H", 0.3333, 1.0, 0.3225], ["H", 0.1667, 0.1667, 0.3225], ["H", 0.3333, 0.5, 0.3225], ["H", 0.5, 0.8333, 0.3225], ["H", 0.6667, 0.6667, 0.3225], ["H", 0.6667, 0.1667, 0.3225], ["H", 0.8333, 0.5, 0.3225], ["H", 0.0, 0.8333, 0.3225], ["H", 1.0, 0.3333, 0.3225], ["Ga", 0.0009, 0.5004, 0.0079], ["Ga", 0.1671, 0.8377, 0.9968], ["Ga", 0.0, 0.0063, 0.9973], ["Ga", 0.1747, 0.3394, 0.9992], ["Ga", 0.3344, 0.6695, 0.9984], ["Ga", 0.3361, 0.1699, 0.0079], ["Ga", 0.4991, 0.5045, 0.9991], ["Ga", 0.6682, 0.834, 0.9975], ["Ga", 0.504, 0.0038, 0.9988], ["Ga", 0.6642, 0.332, 0.9993], ["Ga", 0.832, 0.6678, 0.9982], ["Ga", 0.8325, 0.1713, 1.0], ["N", 0.1673, 0.6718, 0.0125], ["N", 0.3341, 0.0004, 0.0127], ["N", 0.1672, 0.169, 0.0129], ["N", 0.3344, 0.5054, 0.0132], ["N", 0.501, 0.8355, 0.0119], ["N", 0.5018, 0.3383, 0.0137], ["N", 0.6676, 0.667, 0.0128], ["N", 0.8352, 0.0053, 0.0121], ["N", 0.6669, 0.1693, 0.0134], ["N", 0.8324, 0.5003, 0.0128], ["N", 0.0007, 0.8378, 0.011], ["N", 0.0048, 0.3347, 0.0135], ["Ga", 0.1696, 0.6698, 0.0525], ["Ga", 0.3337, 0.9977, 0.0525], ["Ga", 0.164, 0.1663, 0.0527], ["Ga", 0.3339, 0.5012, 0.0519], ["Ga", 0.5011, 0.8336, 0.0512], ["Ga", 0.5022, 0.3365, 0.053], ["Ga", 0.6668, 0.6673, 0.0516], ["Ga", 0.833, 0.9997, 0.0513], ["Ga", 0.6665, 0.1665, 0.0521], ["Ga", 0.831, 0.5006, 0.0527], ["Ga", 1.0, 0.8342, 0.0508], ["Ga", 0.0004, 0.3312, 0.053], ["N", 0.0, 0.5, 0.0652], ["N", 0.1667, 0.8333, 0.0652], ["N", 0.0, 0.0, 0.0652], ["N", 0.1667, 0.3333, 0.0652], ["N", 0.3333, 0.6667, 0.0652], ["N", 0.3333, 0.1667, 0.0652], ["N", 0.5, 0.5, 0.0652], ["N", 0.6667, 0.8333, 0.0652], ["N", 0.5, 0.0, 0.0652], ["N", 0.6667, 0.3333, 0.0652], ["N", 0.8333, 0.6667, 0.0652], ["N", 0.8333, 0.1667, 0.0652], ["Ga", 0.0, 0.5, 0.1046], ["Ga", 0.1667, 0.8333, 0.1046], ["Ga", 0.0, 0.0, 0.1046], ["Ga", 0.1667, 0.3333, 0.1046], ["Ga", 0.3333, 0.6667, 0.1046], ["Ga", 0.3333, 0.1667, 0.1046], ["Ga", 0.5, 0.5, 0.1046], ["Ga", 0.6667, 0.8333, 0.1046], ["Ga", 0.5, 0.0, 0.1046], ["Ga", 0.6667, 0.3333, 0.1046], ["Ga", 0.8333, 0.6667, 0.1046], ["Ga", 0.8333, 0.1667, 0.1046], ["N", 0.1667, 0.6667, 0.1175], ["N", 0.3333, 1.0, 0.1175], ["N", 0.1667, 0.1667, 0.1175], ["N", 0.3333, 0.5, 0.1175], ["N", 0.5, 0.8333, 0.1175], ["N", 0.5, 0.3333, 0.1175], ["N", 0.6667, 0.6667, 0.1175], ["N", 0.8333, 1.0, 0.1175], ["N", 0.6667, 0.1667, 0.1175], ["N", 0.8333, 0.5, 0.1175], ["N", 0.0, 0.8333, 0.1175], ["N", 1.0, 0.3333, 0.1175], ["Ga", 0.1667, 0.6667, 0.157], ["Ga", 0.3333, 1.0, 0.157], ["Ga", 0.1667, 0.1667, 0.157], ["Ga", 0.3333, 0.5, 0.157], ["Ga", 0.5, 0.8333, 0.157], ["Ga", 0.5, 0.3333, 0.157], ["Ga", 0.6667, 0.6667, 0.157], ["Ga", 0.8333, 1.0, 0.157], ["Ga", 0.6667, 0.1667, 0.157], ["Ga", 0.8333, 0.5, 0.157], ["Ga", 0.0, 0.8333, 0.157], ["Ga", 1.0, 0.3333, 0.157], ["N", 0.0, 0.5, 0.1699], ["N", 0.1667, 0.8333, 0.1699], ["N", 0.0, 0.0, 0.1699], ["N", 0.1667, 0.3333, 0.1699], ["N", 0.3333, 0.6667, 0.1699], ["N", 0.3333, 0.1667, 0.1699], ["N", 0.5, 0.5, 0.1699], ["N", 0.6667, 0.8333, 0.1699], ["N", 0.5, 0.0, 0.1699], ["N", 0.6667, 0.3333, 0.1699], ["N", 0.8333, 0.6667, 0.1699], ["N", 0.8333, 0.1667, 0.1699], ["Ga", 0.0, 0.5, 0.2093], ["Ga", 0.1667, 0.8333, 0.2093], ["Ga", 0.0, 0.0, 0.2093], ["Ga", 0.1667, 0.3333, 0.2093], ["Ga", 0.3333, 0.6667, 0.2093], ["Ga", 0.3333, 0.1667, 0.2093], ["Ga", 0.5, 0.5, 0.2093], ["Ga", 0.6667, 0.8333, 0.2093], ["Ga", 0.5, 0.0, 0.2093], ["Ga", 0.6667, 0.3333, 0.2093], ["Ga", 0.8333, 0.6667, 0.2093], ["Ga", 0.8333, 0.1667, 0.2093], ["N", 0.1667, 0.6667, 0.2222], ["N", 0.3333, 1.0, 0.2222], ["N", 0.1667, 0.1667, 0.2222], ["N", 0.3333, 0.5, 0.2222], ["N", 0.5, 0.8333, 0.2222], ["N", 0.5, 0.3333, 0.2222], ["N", 0.6667, 0.6667, 0.2222], ["N", 0.8333, 1.0, 0.2222], ["N", 0.6667, 0.1667, 0.2222], ["N", 0.8333, 0.5, 0.2222], ["N", 0.0, 0.8333, 0.2222], ["N", 1.0, 0.3333, 0.2222], ["H", 0.3333, 1.0, 0.2427], ["H", 0.1667, 0.1667, 0.2427], ["H", 0.3333, 0.5, 0.2427], ["H", 0.5, 0.8333, 0.2427], ["H", 0.6667, 0.6667, 0.2427], ["H", 0.6667, 0.1667, 0.2427], ["H", 0.8333, 0.5, 0.2427], ["H", 0.0, 0.8333, 0.2427], ["H", 1.0, 0.3333, 0.2427], ["O", 0.6665, 0.2139, 0.7334], ["Y", 0.0512, 0.805, 0.8746], ["O", 0.5023, 0.0278, 0.6027], ["Y", 0.8076, 0.4957, 0.6258], ["O", 0.2798, 0.595, 0.7491], ["Y", 0.8189, 0.9541, 0.631], ["O", 0.0424, 0.1616, 0.7236], ["O", 0.9918, 0.6417, 0.6507], ["O", 0.6817, 0.3547, 0.9088], ["O", 0.8691, 0.2047, 0.8479], ["O", 0.2243, 0.0549, 0.7668], ["O", 0.3587, 0.9054, 0.7237], ["Y", 0.9265, 0.0505, 0.8819], ["O", 0.0381, 0.9603, 0.904], ["O", 0.3426, 0.1735, 0.5998], ["O", 0.7711, 0.6578, 0.9069], ["Y", 0.7182, 0.8485, 0.8252], ["Y", 0.5063, 0.2005, 0.6292], ["O", 0.4911, 0.0513, 0.7833], ["O", 0.004, 0.1396, 0.6535], ["O", 0.1779, 0.9914, 0.6547], ["Y", 0.1106, 0.078, 0.6925], ["O", 0.2059, 0.8046, 0.904], ["O", 0.8122, 0.4818, 0.7775], ["O", 0.4667, 0.5562, 0.6813], ["Y", 0.499, 0.8893, 0.6329], ["O", 0.8447, 0.2177, 0.9641], ["O", 0.8494, 0.0435, 0.7979], ["Ba", 0.3147, 0.0674, 0.813], ["O", 0.9813, 0.473, 0.6042], ["O", 0.0429, 0.876, 0.7106], ["O", 0.3812, 0.2972, 0.65], ["O", 0.8316, 0.1374, 0.605], ["Y", 0.0273, 0.4006, 0.8756], ["Ba", 0.4269, 0.5318, 0.6297], ["Y", 0.3277, 0.9599, 0.6833], ["O", 0.5073, 0.0203, 0.9624], ["O", 0.3154, 0.665, 0.9619], ["Y", 0.3381, 0.7785, 0.8692], ["O", 0.6573, 0.8992, 0.661], ["Ba", 0.7378, 0.2179, 0.7943], ["Y", 0.1942, 0.1634, 0.6278], ["O", 0.0059, 0.9903, 0.6034], ["O", 0.1687, 0.4732, 0.6496], ["O", 0.9467, 0.5674, 0.8757], ["O", 0.1806, 0.3373, 0.9628], ["Y", 0.6698, 0.1855, 0.9349], ["O", 0.221, 0.8657, 0.8486], ["Y", 0.7461, 0.4335, 0.737], ["Y", 0.7212, 0.4806, 0.873], ["Y", 0.926, 0.6793, 0.6903], ["O", 0.4787, 0.4894, 0.9631], ["O", 0.1862, 0.847, 0.9603], ["Y", 0.3851, 0.849, 0.9342], ["Y", 0.0209, 0.1599, 0.8251], ["O", 0.4774, 0.487, 0.9059], ["O", 0.9355, 0.9473, 0.8454], ["Ba", 0.2536, 0.3202, 0.7569], ["O", 0.3399, 0.1619, 0.7031], ["O", 0.4171, 0.711, 0.9067], ["O", 0.1111, 0.2491, 0.87], ["O", 0.1752, 0.3254, 0.6026], ["Ba", 0.24, 0.5714, 0.6978], ["O", 0.6446, 0.3291, 0.9633], ["O", 0.844, 0.1989, 0.9037], ["O", 0.2341, 0.2751, 0.8112], ["O", 0.5782, 0.8872, 0.855], ["Y", 0.0068, 0.3071, 0.6272], ["O", 0.1575, 0.8051, 0.602], ["Ba", 0.0161, 0.6024, 0.9335], ["Y", 0.8516, 0.8405, 0.9376], ["O", 0.3483, 0.6848, 0.6036], ["Ba", 0.5087, 0.8201, 0.7581], ["Ba", 0.7524, 0.1096, 0.6988], ["O", 0.1087, 0.4308, 0.9179], ["Y", 0.997, 0.2234, 0.9384], ["O", 0.8296, 0.6708, 0.603], ["Ba", 0.6116, 0.4938, 0.7963], ["Y", 0.6682, 0.7454, 0.6889], ["Y", 0.6069, 0.713, 0.8896], ["Ba", 0.2481, 0.0617, 0.9319], ["O", 0.5164, 0.0638, 0.6601], ["O", 0.6331, 0.2839, 0.8484], ["O", 0.7031, 0.8813, 0.7221], ["Y", 0.4247, 0.1141, 0.7451], ["O", 0.5153, 0.3561, 0.7498], ["O", 0.6605, 0.3846, 0.6572], ["O", 0.656, 0.3422, 0.5999], ["O", 0.6419, 0.8232, 0.6047], ["O", 0.2277, 0.5614, 0.8586], ["Y", 0.6359, 0.4868, 0.9366], ["Ba", 0.923, 0.9423, 0.7538], ["Y", 0.3317, 0.515, 0.9343], ["O", 0.5141, 0.032, 0.9053], ["O", 0.3138, 0.7787, 0.6601], ["Y", 0.1709, 0.647, 0.6287], ["O", 0.6482, 0.7306, 0.7903], ["O", 0.6499, 0.6318, 0.851], ["Y", 0.5064, 0.3787, 0.6871], ["O", 0.7126, 0.5733, 0.7056], ["O", 0.6869, 0.8296, 0.9621], ["O", 0.8493, 0.8013, 0.6596], ["O", 0.7583, 0.9072, 0.9067], ["Ba", 0.3511, 0.4245, 0.8536], ["Y", 0.0172, 0.8284, 0.6285], ["Y", 0.6629, 0.1259, 0.8701], ["O", 0.8323, 0.6515, 0.9615], ["O", 0.014, 0.0337, 0.9602], ["O", 0.9689, 0.5564, 0.7181], ["Ba", 0.133, 0.7141, 0.7538]]}, "definitions": "The barrier for holes is the channel's valence edge less the insulator's, and that for electrons is the insulator's conduction edge less the channel's. By our own rule, the glass's valence edge passes over one filled level for every 20 anions, which in oxides usually puts it 0.2 to 0.7 eV under the highest, and with nitrogen can put it further. Its conduction edge passes over up to as many empty levels that are spread over fewer than ten atoms.", "run_times": ["r²SCAN and HSE06 on the channel's crystal (4 atoms): 11 s on 16 vCPUs (Intel Xeon).", "melt, quench and vibrations of the glass with PET-MAD, 6 runs (94 atoms): 1,695 to 3,672 s each on 4 vCPUs (AMD EPYC).", "r²SCAN relaxation of the glass in the DFT code, 6 runs (94 atoms): 184 to 677 s each on 16 vCPUs (Intel Xeon).", "levels of the glass in the DFT code, once with HSE06 and twice with dielectric-dependent PBE0, 6 runs (94 atoms): 364 to 770 s each on 16 vCPUs (Intel Xeon).", "melt and quench of the insulator on the channel with PET-MAD, 10 runs (278 atoms): 1,029 to 1,804 s each on 16 vCPUs (AMD EPYC).", "r²SCAN relaxation of the stack in the DFT code, 10 runs (368 atoms): 343 to 2,339 s each on 16 vCPUs (Intel Xeon)."]}